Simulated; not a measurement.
{"series": "Competing phases: rutile TiO₂ with 7 M for Ti in 8 formula units, with its cations in a quasi-random order, stress-free", "what_changes": "M", "about": "These values are gathered from the members' own records, and the series may have further members that aren't given here. A pair of members is compared in the methods that have both. The methods disagree on it if two put it in opposite orders, each by more than any stated margin, and it's otherwise too close to tell if one is within that margin. Signs are counted likewise. A percentage is null where the mean size is within the margin. Agreement between methods doesn't show that they're right.", "quantities": [{"quantity": "the anatase phase's energy over the rutile one's, in meV per formula unit", "methods_and_checks": ["DFT in VASP at 0 K, in small ordered cells, from structures that the learned potential PET-MAD proposed. Each functional has its own relaxations, but for HSE06, which is on the r²SCAN+rVV10 structures. Of the checks against measurements that bear on such cells, r²SCAN+rVV10 passed none and missed 1, as the members' records say. A doped cell is one arrangement in one shape of cell, either of which can decide the sign of a change. Every method here puts undoped anatase, brookite and α-PbO₂-type TiO₂ below rutile, though all three are measured to lie above it."], "members": [{"member": "Ge", "r²SCAN+rVV10": 242.6, "PBEsol": 165.9, "LDA": 212.5, "HSE06": 152.6}, {"member": "Sn", "r²SCAN+rVV10": 264.1, "PBEsol": 176.4, "LDA": 221.9, "HSE06": 156.8}], "agreement": {"margin": 1.5, "all methods": {"on_each_member's_sign": {"agree": 2, "disagree": 0}, "on_each_pair's_order": {"agree": 1, "disagree": 0}}, "PBEsol against r²SCAN+rVV10": {"on_each_member's_sign": {"agree": 2, "disagree": 0}, "on_each_pair's_order": {"agree": 1, "disagree": 0}, "mean_difference": -82.2, "mean_absolute_difference_as_percent_of_the_mean_size": 32.4, "mean_absolute_difference_in_changes_between_members_as_percent_of_their_mean_size": 51.2}, "LDA against r²SCAN+rVV10": {"on_each_member's_sign": {"agree": 2, "disagree": 0}, "on_each_pair's_order": {"agree": 1, "disagree": 0}, "mean_difference": -36.2, "mean_absolute_difference_as_percent_of_the_mean_size": 14.3, "mean_absolute_difference_in_changes_between_members_as_percent_of_their_mean_size": 56.3}, "HSE06 against r²SCAN+rVV10": {"on_each_member's_sign": {"agree": 2, "disagree": 0}, "on_each_pair's_order": {"agree": 1, "disagree": 0}, "mean_difference": -98.7, "mean_absolute_difference_as_percent_of_the_mean_size": 38.9, "mean_absolute_difference_in_changes_between_members_as_percent_of_their_mean_size": 80.5}}}, {"quantity": "the α-PbO₂-type phase's energy over the rutile one's, in meV per formula unit", "methods_and_checks": ["DFT in VASP at 0 K, in small ordered cells, from structures that the learned potential PET-MAD proposed. Each functional has its own relaxations, but for HSE06, which is on the r²SCAN+rVV10 structures. Of the checks against measurements that bear on such cells, r²SCAN+rVV10 passed none and missed 1, as the members' records say. A doped cell is one arrangement in one shape of cell, either of which can decide the sign of a change. Every method here puts undoped anatase, brookite and α-PbO₂-type TiO₂ below rutile, though all three are measured to lie above it."], "members": [{"member": "Ge", "r²SCAN+rVV10": 65.8, "PBEsol": 62.9, "LDA": 54.4, "HSE06": 84.4}, {"member": "Sn", "r²SCAN+rVV10": 19.6, "PBEsol": 19.2, "LDA": 11.7, "HSE06": 37.6}], "agreement": {"margin": 1.5, "all methods": {"on_each_member's_sign": {"agree": 2, "disagree": 0}, "on_each_pair's_order": {"agree": 1, "disagree": 0}}, "PBEsol against r²SCAN+rVV10": {"on_each_member's_sign": {"agree": 2, "disagree": 0}, "on_each_pair's_order": {"agree": 1, "disagree": 0}, "mean_difference": -1.65, "mean_absolute_difference_as_percent_of_the_mean_size": 3.9, "mean_absolute_difference_in_changes_between_members_as_percent_of_their_mean_size": 5.4}, "LDA against r²SCAN+rVV10": {"on_each_member's_sign": {"agree": 2, "disagree": 0}, "on_each_pair's_order": {"agree": 1, "disagree": 0}, "mean_difference": -9.65, "mean_absolute_difference_as_percent_of_the_mean_size": 22.6, "mean_absolute_difference_in_changes_between_members_as_percent_of_their_mean_size": 7.6}, "HSE06 against r²SCAN+rVV10": {"on_each_member's_sign": {"agree": 2, "disagree": 0}, "on_each_pair's_order": {"agree": 1, "disagree": 0}, "mean_difference": 18.3, "mean_absolute_difference_as_percent_of_the_mean_size": 42.9, "mean_absolute_difference_in_changes_between_members_as_percent_of_their_mean_size": 1.3}}}, {"quantity": "the brookite phase's energy over the rutile one's, in meV per formula unit", "methods_and_checks": ["DFT in VASP at 0 K, in small ordered cells, from structures that the learned potential PET-MAD proposed. Each functional has its own relaxations, but for HSE06, which is on the r²SCAN+rVV10 structures. Of the checks against measurements that bear on such cells, r²SCAN+rVV10 passed none and missed 1, as the members' records say. A doped cell is one arrangement in one shape of cell, either of which can decide the sign of a change. Every method here puts undoped anatase, brookite and α-PbO₂-type TiO₂ below rutile, though all three are measured to lie above it."], "members": [{"member": "Ge", "r²SCAN+rVV10": 159.2, "PBEsol": 128.2, "LDA": 146.2, "HSE06": 132.2}, {"member": "Sn", "r²SCAN+rVV10": 169.6, "PBEsol": 133.2, "LDA": 152.0, "HSE06": 133.5}], "agreement": {"margin": 1.5, "all methods": {"on_each_member's_sign": {"agree": 2, "disagree": 0}, "on_each_pair's_order": {"agree": 0, "disagree": 0, "too_close_to_tell": 1}}, "PBEsol against r²SCAN+rVV10": {"on_each_member's_sign": {"agree": 2, "disagree": 0}, "on_each_pair's_order": {"agree": 1, "disagree": 0}, "mean_difference": -33.7, "mean_absolute_difference_as_percent_of_the_mean_size": 20.5, "mean_absolute_difference_in_changes_between_members_as_percent_of_their_mean_size": 51.9}, "LDA against r²SCAN+rVV10": {"on_each_member's_sign": {"agree": 2, "disagree": 0}, "on_each_pair's_order": {"agree": 1, "disagree": 0}, "mean_difference": -15.3, "mean_absolute_difference_as_percent_of_the_mean_size": 9.3, "mean_absolute_difference_in_changes_between_members_as_percent_of_their_mean_size": 44.2}, "HSE06 against r²SCAN+rVV10": {"on_each_member's_sign": {"agree": 2, "disagree": 0}, "on_each_pair's_order": {"agree": 0, "disagree": 0, "too_close_to_tell": 1}, "mean_difference": -31.5, "mean_absolute_difference_as_percent_of_the_mean_size": 19.2, "mean_absolute_difference_in_changes_between_members_as_percent_of_their_mean_size": 87.5}}}, {"quantity": "its energy over the compounds into which it could split, in meV per formula unit", "methods_and_checks": ["DFT in VASP at 0 K, in small ordered cells, from structures that the learned potential PET-MAD proposed. Each functional has its own relaxations, but for HSE06, which is on the r²SCAN+rVV10 structures. For such cells it has no check against measurements. A doped cell is one arrangement in one shape of cell, either of which can decide the sign of a change."], "members": [{"member": "Ge", "r²SCAN+rVV10": 40.1, "PBEsol": 37.0, "LDA": 40.3, "HSE06": 39.9}, {"member": "Sn", "r²SCAN+rVV10": 39.0, "PBEsol": 41.2, "LDA": 43.9, "HSE06": 39.9}], "agreement": {"margin": 1.5, "all methods": {"on_each_member's_sign": {"agree": 2, "disagree": 0}, "on_each_pair's_order": {"agree": 0, "disagree": 0, "too_close_to_tell": 1}}, "PBEsol against r²SCAN+rVV10": {"on_each_member's_sign": {"agree": 2, "disagree": 0}, "on_each_pair's_order": {"agree": 0, "disagree": 0, "too_close_to_tell": 1}, "mean_difference": -0.45, "mean_absolute_difference_as_percent_of_the_mean_size": 6.7, "mean_absolute_difference_in_changes_between_members_as_percent_of_their_mean_size": null}, "LDA against r²SCAN+rVV10": {"on_each_member's_sign": {"agree": 2, "disagree": 0}, "on_each_pair's_order": {"agree": 0, "disagree": 0, "too_close_to_tell": 1}, "mean_difference": 2.55, "mean_absolute_difference_as_percent_of_the_mean_size": 6.4, "mean_absolute_difference_in_changes_between_members_as_percent_of_their_mean_size": null}, "HSE06 against r²SCAN+rVV10": {"on_each_member's_sign": {"agree": 2, "disagree": 0}, "on_each_pair's_order": {"agree": 0, "disagree": 0, "too_close_to_tell": 1}, "mean_difference": 0.35, "mean_absolute_difference_as_percent_of_the_mean_size": 1.4, "mean_absolute_difference_in_changes_between_members_as_percent_of_their_mean_size": null}}}]}